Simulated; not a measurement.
{"formula": "BaNbRhAs2", "space_group": "I-4m2", "property": "surface energy and work function", "of": {"face": "(1 0 1)", "terminations": ["As, with Rh at 0.44 Å beneath it as cut", "As, with Nb at 0.44 Å beneath it as cut"]}, "method": {"name": "r²SCAN on a slab", "program": "dft", "known_error": "In our r²SCAN tests, work functions were 0.2 eV too low on average and up to 0.7 (37 faces of 16 crystals), and five elements' mean surface energies within 21% of measurement; compounds' are untested."}, "notes": ["The surface stress is rough: in our test on one face of a metal, it went from 0.8 to 1.9 N/m with the mesh and the thickness.", "The cut breaks 13.8 Ba–As (3.45 Å), 6.9 Nb–Rh (2.90 Å), 3.4 Nb–As (2.55 Å) and 3.4 Rh–As (2.55 Å) bonds per nm², for the two new faces together.", "The slab's two sides differ, so its energy and stress are their means, and any pair of numbers is in the order of the terminations.", "The slab is bare and stoichiometric. A learned potential (PET-OMat) chose its cut and starting positions, from which r²SCAN relaxed it, with its middle held. A reconstruction may have been missed, and no other thickness was tried."], "caution": "Some of these results are doubtful; see the notes after them.", "values": {"mean_surface_energy_J_per_m2": 1.12, "work_function_eV": [4.24, 4.11], "mean_tensile_surface_stress_averaged_over_directions_N_per_m": 0.5, "outer_atoms_move_out_from_slab_middle_A": [{"As": -0.05}, {"As": 0.04}]}, "structure": {"cell": {"a": 4.099, "c": 13.585}, "sites": [["Ba", "2a", 0, 0, 0], ["Nb", "2c", 0, 0.5, 0.25], ["Rh", "2d", 0, 0.5, 0.75], ["As", "4e", 0, 0, 0.3618]], "relaxed_in": "r²SCAN", "starting_structure": "a calculated one from the Alexandria database", "slab": {"atoms": 20, "thickness_A": 15.7, "surface_cell": {"a": 4.1, "b": 7.39, "gamma": 106.1}}}, "ground_state": {"method": "r²SCAN", "program": "dft", "energy_above_hull_meV_per_atom": 25, "magnetic_order": "none"}, "notes_on_the_results": {"notes": ["Those differ slightly, which adds to the error of any difference between the runs, and can by itself fail a check.", "Another cut of this face gives 1.24 J/m², as the mean of its two sides."]}, "run_times": {"this_property": ["The learned potential PET-OMat, first guess at the structure, which DFT may not use (5 atoms): 11 s on 4 vCPUs (AMD EPYC).", "The learned potential PET-OMat, screening and relaxations of candidate slabs, 3 runs (at most 112 atoms): from 41 s (1 face) to 1.9 min (12 faces) on 16 vCPUs (AMD EPYC), summing to 3.4 min.", "r²SCAN relaxation in a fixed cell, 5 runs (cell with vacuum): from 12 s (20 atoms, 49 k-points, 4 steps) to 3.0 min (50 atoms, 20 k-points, 11 steps) on 16 vCPUs, summing to 7.9 min.", "r²SCAN single point (20 atoms, 100 k-points, cell with vacuum): 63 s on 16 vCPUs (Intel Xeon).", "r²SCAN single point, 6 runs: from 12 s (10 atoms, 10×10×10 k-mesh) to 1.8 min (20 atoms, 112 k-points, cell with vacuum) on 16 vCPUs, summing to 6.5 min.", "r²SCAN single point, 2 runs (5 atoms): 2.1 min (1,848 k-points) and 2.4 min (1,904 k-points) on 4 vCPUs (Intel Xeon).", "Together these used 5.3 vCPU-hours.", "These runs were for 5 cuts of its faces together."]}}